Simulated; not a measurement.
{"formula": "PbBiO(PO4)", "space_group": "P-1", "property": "phonon spectrum", "method": {"name": "harmonic phonons by finite displacements in r²SCAN", "program": "The DFT code for the forces and phonopy 4.13 for the interpolation, with our own scripts for the force constants and sums", "known_error": "In our tests of r²SCAN on insulators without moments, the highest optical frequency at Γ, without any longitudinal shift, was typically 1.3% from the measured one (91 crystals) and the entropy at 298 K 1.2% (62), with nine in ten within about 6 and 4%, but one soft polar mode was 30% too low."}, "notes": ["The force constants are from frozen waves at 8 distinct wavevectors, on a superlattice that is at least 11 Å across.", "The LO–TO splitting is from Born charges and ε∞ found by perturbation theory with r²SCAN.", "The optical frequencies at Γ are without the shift of the longitudinal modes.", "The sums over the modes are given whether or not the crystal survives to each temperature, and leave out anharmonicity and thermal expansion.", "An instability between the calculated wavevectors could be missed, as could a weak one to a uniform strain.", "The Debye temperature is that of a Debye spectrum with the same mean frequency, and can lie far from the usual one, which rests on the sound waves.", "Wavevectors q are in the reciprocal axes of the conventional cell.", "The vibrations are calculated without spin–orbit coupling, which can shift them with such heavy atoms.", "The remaining notes are on the crystal's structure and ground state.", "With spin–orbit coupling a gap in r²SCAN is usually too narrow, so it needn't be nearer the real one than the gap without."], "caution": "Some of these results are doubtful; see the notes after them.", "structure": {"cell": {"a": 5.894, "b": 6.939, "c": 6.992, "alpha": 106.97, "beta": 108.67, "gamma": 102.01}, "sites": [["Pb", "2i", 0.1634, 0.1181, 0.3257], ["Bi", "2i", 0.3863, 0.7293, 0.9464], ["P", "2i", 0.186, 0.6581, 0.3615], ["O", "2i", 0.0211, 0.2384, 0.6394], ["O", "2i", 0.0619, 0.42, 0.2024], ["O", "2i", 0.2604, 0.9941, 0.9619], ["O", "2i", 0.3414, 0.6695, 0.5912], ["O", "2i", 0.3737, 0.781, 0.2907]], "relaxed_in": "r²SCAN", "starting_structure": "a calculated one from the Materials Project"}, "values": {"has_imaginary_modes": false, "highest_frequency_cm-1": 1080, "optical_frequencies_at_gamma_cm-1": [48, 64, 64, 71, 78, 83, 90, 95, 101, 114, 123, 124, 139, 145, 149, 154, 168, 178, 186, 208, 224, 238, 259, 352, 386, 398, 402, 429, 437, 503, 521, 527, 542, 543, 550, 567, 584, 935, 939, 956, 958, 982, 991, 1015, 1018], "highest_longitudinal_frequency_at_gamma_cm-1": 1080, "frequencies_at_zone_boundary_cm-1": {"q = (1/2, 0, 0)": [28, 42, 50, 54, 60, 60, 63, 72, 77, 81, 86, 111, 114, 128, 130, 138, 149, 151, 155, 166, 176, 190, 200, 232, 245, 276, 380, 386, 401, 417, 442, 450, 509, 516, 532, 541, 546, 548, 578, 583, 935, 938, 958, 959, 981, 988, 1038, 1051], "q = (0, 1/2, 1/2)": [30, 47, 49, 55, 62, 67, 72, 80, 80, 91, 92, 110, 116, 132, 142, 145, 157, 163, 180, 186, 203, 209, 223, 255, 271, 291, 366, 377, 385, 403, 404, 439, 518, 526, 533, 534, 554, 556, 576, 585, 933, 938, 969, 975, 995, 1015, 1031, 1046], "q = (0, 1/2, 0)": [32, 41, 54, 58, 64, 65, 66, 69, 82, 88, 102, 104, 114, 137, 137, 142, 145, 150, 175, 189, 196, 200, 215, 225, 251, 268, 352, 375, 392, 398, 416, 447, 519, 528, 528, 541, 556, 568, 570, 591, 934, 939, 959, 960, 982, 1014, 1020, 1070], "q = (0, 0, 1/2)": [37, 42, 48, 49, 55, 70, 76, 81, 88, 90, 96, 103, 104, 122, 131, 143, 145, 163, 164, 169, 181, 194, 235, 263, 282, 291, 362, 394, 395, 405, 416, 451, 499, 527, 531, 544, 545, 551, 574, 580, 933, 939, 966, 968, 999, 999, 1021, 1068], "q = (1/2, 0, 1/2)": [39, 41, 49, 51, 56, 63, 71, 73, 81, 88, 101, 104, 110, 124, 130, 131, 145, 152, 171, 175, 196, 197, 249, 261, 273, 278, 370, 381, 401, 408, 428, 459, 504, 518, 539, 540, 546, 547, 569, 584, 933, 936, 967, 968, 1007, 1015, 1022, 1032], "q = (1/2, 1/2, 0)": [42, 44, 53, 55, 61, 66, 72, 78, 82, 90, 91, 102, 117, 131, 132, 145, 154, 160, 163, 169, 195, 204, 229, 232, 256, 275, 355, 374, 376, 396, 438, 448, 508, 516, 530, 541, 549, 564, 576, 588, 937, 938, 956, 963, 988, 998, 1020, 1059], "q = (1/2, 1/2, 1/2)": [47, 48, 50, 56, 56, 65, 72, 76, 85, 89, 97, 99, 107, 128, 146, 147, 149, 164, 179, 183, 196, 214, 255, 270, 275, 276, 370, 374, 389, 400, 418, 437, 508, 509, 531, 546, 546, 569, 575, 582, 935, 936, 966, 974, 1003, 1019, 1022, 1042]}, "dispersion_cm-1": {"(ζ, 0, 0)": {"ζ = 0": [0, 0, 0, 48, 64, 64, 72, 78, 83, 91, 101, 107, 116, 123, 138, 145, 146, 153, 154, 168, 178, 202, 224, 235, 238, 264, 386, 393, 402, 416, 437, 444, 505, 521, 532, 542, 543, 550, 584, 587, 936, 939, 958, 958, 982, 993, 1015, 1073], "ζ = 1/4*": [14, 23, 41, 49, 56, 62, 69, 75, 80, 88, 99, 103, 114, 127, 132, 140, 147, 152, 162, 166, 172, 198, 211, 230, 244, 272, 385, 386, 407, 415, 426, 456, 502, 524, 533, 539, 547, 550, 578, 586, 933, 940, 958, 958, 981, 991, 1025, 1064], "ζ = 1/2": [28, 42, 50, 54, 60, 60, 63, 72, 77, 81, 86, 111, 114, 128, 130, 138, 149, 151, 155, 166, 176, 190, 200, 232, 245, 276, 380, 386, 401, 417, 442, 450, 509, 516, 532, 541, 546, 548, 578, 583, 935, 938, 958, 959, 981, 988, 1038, 1051]}, "(0, ζ, 0)": {"ζ = 0": [0, 0, 0, 48, 64, 64, 71, 78, 83, 91, 95, 101, 117, 123, 133, 145, 149, 154, 168, 178, 183, 196, 222, 224, 238, 259, 363, 386, 401, 402, 437, 437, 516, 521, 529, 542, 550, 567, 584, 584, 936, 939, 958, 958, 982, 1015, 1017, 1069], "ζ = 1/4*": [19, 27, 42, 53, 58, 65, 67, 78, 83, 88, 99, 101, 116, 129, 136, 146, 147, 159, 171, 181, 194, 197, 208, 228, 244, 264, 358, 382, 397, 407, 413, 447, 516, 523, 528, 542, 557, 568, 576, 589, 934, 939, 958, 960, 982, 1014, 1019, 1069], "ζ = 1/2": [32, 41, 54, 58, 64, 65, 66, 69, 82, 88, 102, 104, 114, 137, 137, 142, 145, 150, 175, 189, 196, 200, 215, 225, 251, 268, 352, 375, 392, 398, 416, 447, 519, 528, 528, 541, 556, 568, 570, 591, 934, 939, 959, 960, 982, 1014, 1020, 1070]}, "(0, 0, ζ)": {"ζ = 0": [0, 0, 0, 48, 64, 70, 72, 78, 83, 91, 96, 101, 114, 123, 125, 139, 145, 154, 168, 174, 178, 193, 224, 236, 238, 302, 380, 386, 400, 402, 435, 437, 503, 521, 527, 542, 549, 550, 574, 584, 938, 939, 958, 976, 982, 1006, 1015, 1071], "ζ = 1/4*": [19, 33, 45, 52, 56, 66, 74, 80, 85, 88, 97, 105, 108, 121, 129, 139, 144, 162, 168, 172, 180, 194, 233, 243, 258, 298, 372, 389, 397, 409, 416, 449, 501, 523, 530, 542, 546, 552, 574, 583, 934, 939, 962, 974, 989, 1004, 1017, 1070], "ζ = 1/2": [37, 42, 48, 49, 55, 70, 76, 81, 88, 90, 96, 103, 104, 122, 131, 143, 145, 163, 164, 169, 181, 194, 235, 263, 282, 291, 362, 394, 395, 405, 416, 451, 499, 527, 531, 544, 545, 551, 574, 580, 933, 939, 966, 968, 999, 999, 1021, 1068]}}, "density_of_states": {"bin_width_cm-1": 100, "percent_of_modes": [23, 22, 9, 7, 6, 17, 0, 0, 0, 11, 6]}, "mean_frequency_cm-1": 376, "mean_frequency_by_element_cm-1": {"Pb": 72, "Bi": 107, "P": 620, "O": 442}, "debye_temperature_of_the_mean_frequency_K": 722, "widest_gap_cm-1": 338, "branch_groups": [{"branches": 26, "range_cm-1": [0, 339], "kinetic_energy_percent": {"O": 47, "Pb": 23, "Bi": 23}}, {"branches": 6, "range_cm-1": [352, 460], "kinetic_energy_percent": {"O": 97}}, {"branches": 8, "range_cm-1": [499, 592], "kinetic_energy_percent": {"O": 80, "P": 18}}, {"branches": 2, "range_cm-1": [930, 940], "kinetic_energy_percent": {"O": 95}}, {"branches": 6, "range_cm-1": [956, 1080], "kinetic_energy_percent": {"O": 58, "P": 42}}], "zero_point_energy_meV_per_atom": 70.0, "vibrational_free_energy_meV_per_atom": {"50 K": 69, "100 K": 66, "200 K": 51, "298 K": 29, "600 K": -74, "1000 K": -265}, "vibrational_entropy_J_per_K_mol_atoms": {"50 K": 3.8, "100 K": 9.4, "200 K": 18.3, "298 K": 25.1, "600 K": 39.6, "1000 K": 51.5}, "isochoric_heat_capacity_J_per_K_mol_atoms": {"50 K": 5.9, "100 K": 10.4, "200 K": 15.5, "298 K": 18.5, "600 K": 22.5, "1000 K": 24.0}, "isochoric_specific_heat_at_298_K_J_per_g_K": 0.281, "mean_on_site_force_constant_N_per_m": {"Pb": 86, "Bi": 222, "P": 945, "O": 266}, "rms_displacement_along_one_axis_at_298_K_Å": null, "rms_displacement_along_one_axis_at_0_K_Å": null, "rms_displacement_by_axis_at_298_K_Å": null}, "ground_state": {"method": "r²SCAN", "program": "dft", "energy_above_hull_meV_per_atom": 0, "magnetic_order": "none"}, "notes_on_the_results": {"notes": ["No mode is imaginary at the wavevectors that were calculated. Between them the interpolation dips to 8i cm⁻¹ in a few modes, which is probably its own error. Calculated directly at q = (1/8, 0, 0), where it gave 7i, the lowest mode is 11 cm⁻¹.", "The zone's boundary is listed only where a wave doubles the cell. The softest mode there has 55% of its kinetic energy on Pb, 26% on Bi and 14% on O.", "The displacements are unsettled and may be far off, and the sums at 50 to 200 K are less sure than the rest, since they rest on the longest waves, which the interpolation makes too soft.", "The dispersion's lines are in the reciprocal axes of the conventional cell, and run from Γ up to the wave that doubles the primitive cell. A point with * is interpolated, which is least sure for the lowest branches, and can make a real mode imaginary. At ζ = 0 the longitudinal modes have their shift for that direction. Here the interpolation may well make the lowest modes too soft.", "The remaining notes are on the crystal's structure and ground state.", "Without spin–orbit coupling, a wide gap in r²SCAN of an oxide of Bi is typically within about 10% of the measured edge of absorption."]}, "run_times": {"this_property": ["r²SCAN single point, 49 runs (16 atoms, 4×4×4 k-mesh): 17 to 38 s each on 4 vCPUs (AMD EPYC), summing to 21 min.", "r²SCAN single point, 193 runs: from 13 s (32 atoms, 32 k-points) to 3.8 min (128 atoms, 16 k-points) on 16 vCPUs, summing to 2.1 h.", "r²SCAN DFPT permittivity and Born charges with their ground state (16 atoms, 48 k-points, further k-points of its own for the field's response): 17 s on 16 vCPUs (AMD EPYC).", "phonopy, phonon spectrum and thermal properties from given force constants (16 atoms): 22 s on 4 vCPUs (Intel Xeon).", "phonopy, phonon density of states from given force constants (16 atoms): 8 s on 4 vCPUs (Intel Xeon).", "phonopy, phonon dispersion from given force constants (16 atoms): 1 s on 4 vCPUs (Intel Xeon).", "Together these used 35 vCPU-hours."]}}